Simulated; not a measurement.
{"formula": "Fe2Mo3O8", "space_group": "P6_3mc", "property": "relaxed structure and ground state", "method": {"name": "PBE", "program": "dft", "in_general": "The crystal is relaxed with density functional theory in a plane-wave PAW code, using PBE, a GGA functional, with spin. DFT starts from a learned potential's guess (PET-MAD or PET-OMat) where that lies near the starting structure, and from the starting structure too where the guess goes far. A few collinear magnetic orders are tried wherever a moment survives, and the relaxation keeps the starting symmetry unless such an order lowers it. All this is at 0 K, for perfectly ordered crystals, without zero-point energy, spin–orbit coupling, a Hubbard U or long-range dispersion forces.", "caveats": ["The ground state's runs didn't search the filling of the open d or f shell, so a state of lower energy, perhaps with a gap, may have been missed."]}, "caution": "Some of these results are doubtful; see the notes after them.", "values": {"volume_Å3_per_atom": 11.2, "density_g_per_cm3": 6.02, "formation_energy_eV_per_atom": -1.632, "band_gap_eV": 0.0, "magnetic_order": "antiferromagnetic", "net_spin_moment_μB_per_formula_unit": 0.0, "largest_atomic_spin_moment_μB": 3.32}, "structure": {"cell": {"a": 5.812, "c": 9.955}, "sites": [["Fe", "2b", "1/3", "2/3", 0], ["Fe", "2b", "1/3", "2/3", 0.4264], ["Mo", "6c", 0.145, 0.855, 0.6967], ["O", "2a", 0, 0, 0.0555], ["O", "2b", "1/3", "2/3", 0.8012], ["O", "6c", 0.1691, 0.8309, 0.3147], ["O", "6c", 0.4896, 0.5104, 0.5777]], "relaxed_in": "PBE", "starting_structure": "a measured one from the Crystallography Open Database", "before_relaxation": {"space_group": "P6_3mc", "cell": {"a": 5.781, "c": 10.06}, "sites": [["Fe", "2b", "1/3", "2/3", 0], ["Fe", "2b", "1/3", "2/3", 0.4384], ["Mo", "6c", 0.146, 0.854, 0.7004], ["O", "2a", 0, 0, 0.0581], ["O", "2b", "1/3", "2/3", 0.8018], ["O", "6c", 0.1665, 0.8335, 0.3152], ["O", "6c", 0.4872, 0.5128, 0.5859]]}}, "measured": ["Measured at an unlisted temperature: a = 5.781 Å and c = 10.060 Å (Kanazawa and Sasaki, Acta Crystallographica C, 1986; COD 9007714). The relaxed volume is the same. In the measured cell, the relaxed fractional coordinates put every atom within 0.08 Å of its measured place."], "notes_on_the_results": {"notes": ["Relaxed Fe₂Mo₃O₈: space group P6_3mc, 26 atoms in the primitive cell, 11.20 Å³ per atom, 6.02 g/cm³", "Neighbours: Fe1 has 4 O (3 at 1.94 and 1 at 1.98 Å) [FeO₄ tetrahedron, angles 105 to 113°]. Fe2 has 6 O (3 at 1.99 and 3 at 2.18 Å) [FeO₆ octahedron, angles 77 to 95°]. Mo has 6 O at 1.98 to 2.16 Å and 2 Mo at 2.53 Å [MoO₆ octahedron, angles 79 to 101°]. O1 has 3 Mo at 2.03 Å. O2 has 1 Fe at 1.98 Å and 3 Mo at 2.16 Å. O3 has 2 Mo at 1.98 Å and 1 Fe at 1.99 Å. O4 has 2 Fe at 1.94 and 2.18 Å and 2 Mo at 2.12 Å. The shortest Fe–Mo distance is 3.29 Å and Fe–Fe 3.43 Å.", "DFT ends in this structure both from the starting structure and from a learned potential's guess.", "Formation energy: −1.632 eV per atom, from ferromagnetic bcc Fe (space group Im-3m), bcc Mo (space group Im-3m) and O₂ molecules.", "Magnetism: antiferromagnetic, with no net moment. Spins are opposed in all of the Fe1–Fe2 pairs at 3.43 Å and in none at 4.24 Å. The spins form alternating (100) layers, 1.7 to 3.4 Å apart. The moments within atomic spheres, whose radii are about 0.4 of each atom's shortest bond and so grow with it, are Fe1 ±3.26, Fe2 ±3.32, Mo ±0.07, O2 ±0.06, O3 ±0.04, O4 ±0.05 μB.", "This is the lowest state found from 18 collinear starts. On the structure relaxed from parallel spins, rougher runs with fewer k-points give the states these energies in meV per Fe, by the share of pairs that are opposed: parallel, 0; this order (all of Fe1–Fe2 at 3.42 Å, none at 4.31 Å and all of Fe1–Fe1 at 6.03 Å), +0.4; half of Fe1–Fe2 at 3.42 Å, half at 4.31 Å and none of Fe1–Fe1 at 6.03 Å, +3.0. With each relaxed and with the full k-points, this state lies 8.1 meV per Fe below parallel spins. The list leaves out further states, from +3.7 up.", "The Fe ions lie on a symmetry axis with their d level partly filled. Uniform strains that split it led to no clearly lower state, but no run started from a Jahn–Teller distortion that alternates from ion to ion. So PBE could have missed a gap that needs such a distortion, or an order of the orbitals or charges.", "Band gap (PBE): none, or under 0.05 eV, as the valence and conduction bands touch or nearly do. The density of states at the Fermi level, averaged over about 0.1 eV, is 0.86 per eV per atom."]}, "run_times": {"this_calculation": ["PBE single point (26 atoms, 48 k-points, spin-polarised): 73 s on 4 vCPUs (Intel Xeon).", "PBE relaxation, 6 runs (26 atoms, spin-polarised): from 18 s (75 k-points, 6 steps) to 56 s (144 k-points, 15 steps) on 16 vCPUs, summing to 3.3 min.", "PBE single point, 17 runs (26 atoms): from 14 s (75 k-points, light settings) to 68 s (75 k-points, spin-polarised, light settings) on 4 vCPUs, summing to 8.2 min.", "PBE single point, 11 runs (spin-polarised): from 18 s (26 atoms, 75 k-points, light settings) to 3.4 min (104 atoms, 36 k-points, light settings) on 16 vCPUs (AMD EPYC), summing to 9.6 min.", "PBE single point with band energies (26 atoms, 405 k-points, bands at 130 k-points, spin-polarised): 55 s on 16 vCPUs (AMD EPYC).", "Together these used 4.3 vCPU-hours."]}}